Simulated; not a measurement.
{"step": "Ni(CH2CHCH2)(Cp)* → Ni(CH2CHCH)(Cp)* + H*", "covered_by": "N(CH3)2*, 3 in the cell, or 2.6 a nm²", "abbreviations": {"Cp": "cyclopentadienyl, C5H5"}, "face": "NiSi₂(111)", "about": "Part of a network of reactions for the thermal atomic layer deposition of NiSi2 on itself. The slab was cut from the crystal at rev-vdW-DF2's lattice (a = 5.437 Å), and is 10.9 Å thick, with its lowest 50% of atoms held and Si outermost. In rev-vdW-DF2 it had the lowest surface energy of 18 endings of 9 low-index faces that aren't polar, each in its smallest cell, at chemical potentials midway between those of the film's equilibria with its two neighbouring solids. In rev-vdW-DF2's tests of this slab with Cl, CO and an adatom, a finer k-mesh than the energies' moved an energy of adsorption by up to 0.02 eV (2.5%), a wider cell (where the site was the same) by 0.009 eV (1.1%), and more held layers by 0.01 eV (1.2%), where the percentages are of those energies' mean size.", "method": "Plane-wave PAW DFT in our DFT code. rev-vdW-DF2 made the structures and vibrations, from starts that learned potentials proposed, and r²SCAN+rVV10, optB88-vdW and RPBE are single points on those structures. optB88-vdW is close kin to rev-vdW-DF2, so their agreement shows little. RPBE has no dispersion, so it binds large fragments too weakly, to the slab and to each other. A star marks what is adsorbed. Energies are electronic, with no zero-point energy unless they say so. PET-MAD ran with D3 dispersion. The slab is Ni36Si72, with its lowest 54 atoms held, in a cell of 1.15 nm² by 30 Å, with a dipole correction. Its k-mesh is 2×2 shifted for structures and 3×3 shifted for energies, which are extrapolated from a Gaussian smearing of 0.2 eV. Each energy had a search for lower electronic states. rev-vdW-DF2's also tested for a magnet, and the other methods have spin only where it found one. In a bond or a structure the slab's atoms are marked (s) and the layer's (l), and z is from the slab's highest atom under the layer alone. Atoms count as bonded within 1.22 times the sum of their covalent radii plus 0.1 Å, and hollows of different stacking aren't told apart. Wavenumbers are with the slab held still, so by the reduced mass the stretch of a bond to one of its atoms is too low, by up to about half where that atom is much the lighter. The layer is held still too, so the stretch of a heavy atom's bond to one of its light atoms can be several times too low. The layer's copies are spectators, and whatever the equation names is added to them. Every structure has that same count, which stay whole on the slab but are arranged anew, and its energy is taken against the layer alone, as its own search arranged it, which needn't be the lowest way. What is added can squeeze the spectators into the rest of a small cell, which can cost more than on a wide face at this coverage. Only a metal atom that is added, bare or in a complex, may bond to spectators, and not if one of its ligands is their like. Any other bond to one counts as another species, and so as another step. Whether such a layer would form, or last at a process's temperature, isn't tested here. Each reactant and product is at its lowest found, in a cell of its own with the whole layer. But Ni(CH2CHCH2)(Cp)* was sought by landing the free molecule, so a lower form may lie behind a barrier. A path may pass through such a form, and the values still count from the given one.", "the_layer_alone_in_rev-vdW-DF2": {"copies_by_their_bonds": {"N to 1 Si": 3}}, "search": "The learned potential PET-MAD began 18 scans and 40 guesses with the bonds half made, tried tops in 112 further arrangements of the spectators, and refined the lowest. DFT tried 3 of its lowest paths, and a lower one may exist. Moves between sites, of the spectators too, are taken to be faster than the step.", "known_errors": ["Against 15 barriers of small molecules on Ru, Rh, Ir and NiAl, derived from measurements (three are those of functionals that match molecular beams, one of them RPBE), the mean absolute error was 0.41 eV (46% of the mean size) in rev-vdW-DF2, 0.50 (55%) in r²SCAN+rVV10, 0.35 (39%) in optB88-vdW and 0.16 (18%) in RPBE. On average rev-vdW-DF2 put the 7 from the gas 0.56 eV (77%) too low, the 5 splittings on the surface 0.29 eV (31%) too low and the 3 recombinations 0.28 eV (22%) too high. In rev-vdW-DF2, 29 differences between them of over 0.2 eV (0.87 on average) were 58% off, and 86% had the right sign. So rev-vdW-DF2 missed our pass mark (0.2 eV and 25%, with differences under 50% off and 85% right in sign). RPBE met it. Trends between faces are barely tested. No measured case had a halogen, a precursor or a large ligand, or was on Mo or a silicide.", "In all 26 whole reactions that were checked against tabulated enthalpies (of metal halides, carbonyls and RuO₄), all four methods put the way from the gaseous precursor to the film too far uphill, by a mean 1.6 to 1.9 eV a molecule (47% to 57% of the mean size). Their spread doesn't show this error, and how it's shared among the steps is unknown.", "That check is of clean faces. Among spectators only two values were checked, water's binding among O on Ru and CO's barrier to burning among O on Rh (with 0.44 of a layer, against the measured 0.5), and the mean absolute error was 0.18 eV (20% of the mean size) in rev-vdW-DF2, 0.33 (37%) in r²SCAN+rVV10, 0.18 (21%) in optB88-vdW and 0.27 (30%) in RPBE. These are too few for a pass.", "A lower arrangement may exist. A fragment that is no step's reactant has seldom had such a start.", "Of 161 random states and tops on covered faces, a search twice as long from another seed found one lower by over 0.1 eV for 29 (18%), by 1.12 eV at most, and only a higher one for 25. It found one for 1 of the 2 that had none.", "In 14 random cases with no spin in the narrower cells, VASP's r²SCAN+rVV10 gave the saddles' heights over their two ends within 0.008 eV of this program's on average (1.0% of their mean size), and 0.04 eV at worst."], "outcome": "The top is a saddle that was converged on DFT's forces, with a negative curvature along its mode. DFT relaxations from its two sides gave the structures before and after it. Those could stop at 0.05 eV/Å, so either may be a shelf and no true minimum.", "top_above_the_reactants_eV": {"covered": {"rev-vdW-DF2": 1.4, "r²SCAN+rVV10": 1.46, "optB88-vdW": 1.48, "RPBE": 1.4, "range": "0.08 eV, 6% of their mean size (0.08 eV without RPBE)"}, "clean": {"rev-vdW-DF2": 1.29, "r²SCAN+rVV10": 1.35, "optB88-vdW": 1.36, "RPBE": 1.41}}, "top_above_the_free_molecule_eV": {"covered": {"rev-vdW-DF2": 0.13, "r²SCAN+rVV10": 0.01, "optB88-vdW": 0.0, "RPBE": 2.19, "range": "2.19 eV, 376% of their mean size (0.13 eV without RPBE)", "signs": "too near zero to tell"}, "clean": {"rev-vdW-DF2": -0.43, "r²SCAN+rVV10": -0.59, "optB88-vdW": -0.48, "RPBE": 0.96}}, "rise_of_the_top_from_the_clean_face_eV": {"rev-vdW-DF2": 0.55, "r²SCAN+rVV10": 0.6, "optB88-vdW": 0.47, "RPBE": 1.23, "range": "0.76 eV, 107% of their mean size (0.13 eV without RPBE)", "signs": "agree"}, "entrance": "PET-MAD pressed the molecule through the layer onto the slab and lifted it off in several ways, and DFT relaxed only the highest point of the lowest one or two, with the height of its centre held and springs that keep its bonds from stretching far, which can raise it. A point whose layer then moved by over 0.8 Å is passed over, so the easiest way in may be lower. It lay 6.3 Å from the slab, and at -0.15 eV against the free molecule in rev-vdW-DF2. So no clear barrier over the gas was seen, but the potential may hide one further in. The layer moved by up to 0.5 Å in that relaxation, so a point further in may lie higher.", "rates": {"about": "By transition-state theory, at kT/h over the highest in free energy of the top and the two sides, with no tunnelling, diffusion or count of equivalent paths. Where two fragments meet, a constant is per site, and is to be multiplied by both coverages. The adsorbate's atoms vibrate harmonically on a rigid slab, with imaginary modes and those under 50 cm⁻¹ raised to that, which understates the entropy of what is loosely bound. They leave out the layer's own vibrations and the entropy of its arrangements. The products apart have no energy here, so no rise to them is counted.", "°C": [200, 300, 400], "forward": {"rev-vdW-DF2_zero_point_change_to_the_top_eV": -0.24, "rev-vdW-DF2_prefactor_over_the_top_at_300_°C_per_s": "1.7e+13", "log10_rate_constant_per_s": {"rev-vdW-DF2": [0.8, 3.0, 4.6], "r²SCAN+rVV10": [0.1, 2.5, 4.2], "optB88-vdW": [-0.1, 2.3, 4.0], "RPBE": [0.8, 3.0, 4.6], "range": [0.9, 0.7, 0.6], "range_without_RPBE": [0.9, 0.7, 0.6]}}, "from_the_gas": {"about": "Of an ideal gas that is trapped at every collision, and then either leaves or takes this step, on 15 sites a nm². It assumes a free way to where the path begins, which may be a ready hole in the layer, so the real chance may be orders of magnitude lower.", "collisions_per_site_and_s_at_10_Pa": [6300.0, 5700.0, 5300.0], "log10_chance_per_collision_if_the_way_in_is_free": {"rev-vdW-DF2": [-4.9, -4.9, -4.8], "r²SCAN+rVV10": [-3.7, -3.8, -3.9], "optB88-vdW": [-3.5, -3.7, -3.8], "RPBE": [-26.9, -23.0, -20.2], "range": [23.4, 19.3, 16.4], "range_without_RPBE": [1.4, 1.2, 1.0]}}}, "in_rev-vdW-DF2": {"apart": {"Ni(CH2CHCH2)(Cp)*": "Ni to 1 Si; C to 1 Si"}, "along_the_path": {"before": {"eV_against_the_top_on_the_structures_mesh": -1.09, "parting_C2–H4_Å": 1.09, "bonded": "Ni to 1 Ni and 2 Si; C to 1 Si"}, "top": {"eV_against_the_top_on_the_structures_mesh": 0.0, "parting_C2–H4_Å": 1.65, "bonded": "Ni to 1 Ni and 2 Si; C to 1 Si (×2); H to 1 Ni"}, "after": {"eV_against_the_top_on_the_structures_mesh": -0.64, "parting_C2–H4_Å": 2.85, "bonded": "Ni to 1 Ni and 3 Si; C to 1 Si (×2); H to 1 Ni and 1 Si"}}, "at_the_top": {"bonds_to_the_slab_Å": {"Ni1–Si(s)": [2.31, 2.54], "Ni1–Ni(s)": [2.58], "C2–Si(s)": [1.93], "H4–Ni(s)": [1.66], "C7–Si(s)": [1.92]}, "own_bonds_Å": {"Ni1–C2": 2.06, "Ni1–C5": 2.04, "C2–C5": 1.42, "C5–C7": 1.52, "Ni1–C12": 2.03, "C10–C12": 1.46, "C12–C14": 1.45, "C14–C16": 1.39, "C10–C18": 1.38, "C16–C18": 1.43}, "bader_charge_e": -1.43, "bader_charges_e": {"Ni1": 0.25, "C2": -0.78, "C5": -0.08, "C7": -0.61, "C10": -0.06, "C12": -0.17, "C14": -0.12, "C16": -0.06, "C18": -0.06}, "work_function_eV": {"the_layer_alone": 3.94, "with_it": 4.09}, "wavenumbers_cm-1": "915i 56 71 76 93 119 126 153 164 175 259 295 329 363 442 499 566 582 606 678 697 710 717 799 803 808 835 847 872 879 887 968 989 993 1035 1059 1085 1103 1104 1172 1236 1238 1293 1335 1353 1375 1389 1475 2868 2967 2988 3030 3060 3087 3104 3118 3158", "to_the_nearest_spectators_Å": ["H9–H(l) 2.11", "H13–N(l) 2.43", "H11–C(l) 2.57"], "structure_Å": "Ni1 0.00 0.00 1.46; C2 -1.74 -1.08 1.68; H3 -1.64 -1.92 2.39; H4 -3.02 -1.04 0.64; C5 -1.86 0.21 2.27; H6 -1.78 0.20 3.36; C7 -2.73 1.36 1.80; H8 -3.73 1.23 2.28; H9 -2.33 2.30 2.21; C10 0.64 1.24 3.98; H11 0.44 2.31 4.07; C12 1.33 0.61 2.86; H13 2.14 1.11 2.33; C14 1.39 -0.80 3.19; H15 1.96 -1.56 2.64; C16 0.75 -0.99 4.41; H17 0.62 -1.95 4.92; C18 0.29 0.27 4.90; H19 -0.27 0.43 5.82; Ni(s) 0.70 -0.58 -0.96; Si(s) -1.22 -1.60 -0.10; Si(s) 0.68 1.61 -0.04; Ni(s) -3.19 -0.55 -0.94; Si(s) -3.07 1.66 -0.07; H(l) -3.24 4.19 1.97; N(l) 4.48 1.52 1.81; C(l) -0.21 4.22 2.47"}}, "notes": ["The two faces' tops are bound in unlike ways, so their difference includes a change of path.", "In RPBE the reactant lies above the free molecule at this structure, so barriers and rates from that state mean little there."], "run_times": ["a search for a fragment's layers with the learned potential PET-MAD (189 atoms): 6,676 s on 16 vCPUs (AMD EPYC).", "anneals by molecular dynamics, and relaxations with a learned potential, and not DFT (135 atoms): 94 s on one shared H100.", "relaxations with a learned potential, and not DFT (135 atoms): 1 s on one shared H100.", "rev-vdW-DF2 relaxation of a slab in our DFT code, 4 runs (135 atoms): 136 to 416 s each on 16 vCPUs (AMD EPYC).", "rev-vdW-DF2 single point on a slab in our DFT code, with a search for lower electronic states, 4 runs (135 to 154 atoms): 29 to 961 s each on 16 vCPUs (AMD EPYC, Intel Xeon).", "a search for a fragment's poses with the learned potential PET-MAD (127 atoms): 819 s on 16 vCPUs (AMD EPYC).", "a search for a step's saddles with the learned potential PET-MAD, 2 runs (127 to 154 atoms): 2,394 to 3,006 s each on 16 vCPUs (AMD EPYC).", "a search for a fragment's poses among spectators with the learned potential PET-MAD (154 atoms): 2,046 s on 16 vCPUs (AMD EPYC).", "rev-vdW-DF2 search for a saddle and its ends in our DFT code, with the learned potential PET-MAD choosing the steps (154 atoms): 1,372 s on 16 vCPUs (AMD EPYC).", "r²SCAN+rVV10 single point on a slab in our DFT code, with a search for lower electronic states, 2 runs (135 to 154 atoms): 184 to 506 s each on 16 vCPUs (AMD EPYC, Intel Xeon).", "optB88-vdW single point on a slab in our DFT code, with a search for lower electronic states, 2 runs (135 to 154 atoms): 125 to 252 s each on 16 vCPUs (Intel Xeon).", "RPBE single point on a slab in our DFT code, with a search for lower electronic states, 2 runs (135 to 154 atoms): 57 to 104 s each on 16 vCPUs (AMD EPYC, Intel Xeon).", "rev-vdW-DF2 force constants of an adsorbate by finite differences in our DFT code, 4 runs (154 atoms): 641 to 2,486 s each on 16 vCPUs (AMD EPYC, Intel Xeon)."]}